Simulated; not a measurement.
{"material": "amorphous Hf₄₁Zr₃₂Al₂₇ oxide", "nominal_atomic_percent": {"Al": 9.42, "Hf": 14.31, "O": 65.1, "Zr": 11.17}, "how_its_cells_were_made": "The learned potential PET-MAD-S 1.6 cooled 6 melts of about 101 atoms (starting temperature 4200 to 4400 K) at 92 to 98 K/ps, with its pressure corrected to DFT's, to 45% of their starting temperature, and then to 300 K in a few ps. VASP, in r²SCAN+rVV10 without spin, then relaxed each glass's atoms and volume at 0 K. Springs kept the hot anions from pairing. So fast a quench leaves more disorder than a real glass has, and the composition may really crystallise or unmix.", "cell": "Number 6 of 6. One cell's values scatter about the glass's.", "atoms_in_the_cell": {"Al": 10, "Hf": 14, "O": 65, "Zr": 11}, "structure": {"method": "A learned potential's quench, last relaxed in r²SCAN+rVV10 by our DFT code.", "cubic_cell_side_angstrom": 10.621, "positions_angstrom": {"Al": [[10.14, 10.28, 3.72], [6.87, 3.15, 8.43], [2.73, 0.14, 3.9], [5.55, 4.96, 4.77], [7.83, 3.52, 3.31], [9.6, 2.44, 8.5], [1.49, 8.81, 7.99], [3.13, 4.54, 6.17], [1.46, 8.04, 4.64], [3.65, 7.61, 6.95]], "Hf": [[2.31, 2.77, 1.44], [9.17, 8.61, 8.26], [8.53, 7.68, 4.47], [3.06, 5.49, 2.83], [5.17, 8.2, 9.9], [0.23, 0.43, 0.02], [3.95, 10.6, 0.96], [0.42, 0.82, 6.39], [4.68, 8.08, 3.79], [7.19, 6.1, 7.65], [10.16, 4.51, 5.62], [7.91, 1.79, 5.81], [10.42, 5.57, 8.95], [5.78, 3.23, 1.07]], "O": [[9.42, 5.47, 7.12], [8.13, 8.07, 6.48], [4.06, 0.8, 4.77], [7.06, 4.79, 0.65], [1.12, 0.35, 4.52], [5.27, 1.4, 1.67], [7.59, 2.57, 1.77], [0.31, 1.18, 8.62], [9.26, 9.71, 10.04], [6.28, 2.7, 6.77], [9.41, 0.61, 5.06], [10.14, 5.25, 0.29], [4.05, 3.88, 2.0], [0.49, 3.65, 8.71], [8.61, 6.99, 2.3], [7.35, 9.58, 8.48], [3.42, 3.42, 7.64], [6.86, 10.55, 5.25], [6.62, 7.58, 3.76], [8.52, 3.86, 9.01], [6.88, 2.08, 4.03], [9.3, 4.25, 2.48], [4.67, 6.32, 10.33], [3.5, 8.69, 0.55], [0.48, 2.48, 0.66], [3.2, 3.48, 10.24], [1.28, 9.54, 9.72], [6.84, 7.98, 0.51], [4.11, 6.09, 4.55], [8.4, 9.51, 3.29], [2.02, 8.1, 6.34], [3.65, 5.89, 7.16], [4.65, 6.78, 2.23], [10.36, 10.41, 1.91], [2.5, 1.06, 10.46], [2.33, 1.26, 7.0], [1.91, 5.85, 9.36], [4.71, 8.44, 5.82], [6.44, 4.67, 3.23], [6.75, 5.67, 5.81], [10.44, 8.62, 4.35], [1.47, 4.14, 2.62], [4.36, 3.7, 5.22], [3.22, 8.29, 8.55], [5.36, 10.25, 10.19], [6.0, 4.74, 8.49], [2.74, 8.97, 3.8], [9.93, 2.54, 6.67], [2.66, 0.97, 2.35], [0.06, 7.8, 1.06], [5.77, 7.57, 8.03], [8.57, 6.88, 9.03], [2.03, 6.27, 1.34], [9.68, 6.04, 4.39], [9.08, 1.66, 10.25], [0.05, 9.65, 7.21], [8.04, 1.52, 7.99], [1.49, 4.36, 5.73], [7.54, 10.53, 1.18], [6.22, 2.34, 9.88], [5.05, 9.75, 2.67], [5.1, 0.3, 7.49], [1.5, 6.54, 3.76], [8.59, 3.5, 4.89], [0.36, 7.54, 8.62]], "Zr": [[7.31, 0.47, 9.85], [8.83, 8.84, 1.31], [1.81, 7.64, 10.52], [9.06, 3.51, 0.58], [6.2, 9.48, 6.76], [6.66, 0.36, 2.99], [4.39, 1.82, 6.37], [3.81, 5.09, 9.09], [2.07, 2.34, 8.82], [0.0, 5.94, 2.28], [6.63, 6.39, 1.79]]}}, "density": {"method": "The volume that VASP's r²SCAN+rVV10 gave after the learned potential's quench.", "known_error": "It was 4% from the measured density (root mean square) in 45 oxide glasses and dense films.", "g_per_cm3": 6.67}, "thermal_conductivity": {"method": "Calculated by the harmonic theory of Allen and Feldman, in r²SCAN+rVV10 without spin, by our plane-wave PAW DFT code. That relaxed the cell's atoms again at its volume, to 0.003 eV/Å, and found its force constants by perturbation theory, at 500 eV and Γ. They were interpolated to 4×4×4 wavevectors, with the long-ranged forces of the Born charges. A mode's diffusivity sums its couplings to the others by the heat flux, and we gave that sum's delta function a Gaussian's standard deviation of 1.2 meV, which is four spacings of the lower half of the modes. The modes have Bose–Einstein statistics, and the structure is frozen at every temperature. Anharmonicity, the long free paths of sound waves, any electrons' heat and a film's interfaces are left out.", "known_error": "It usually reads low, and it failed its check on films. For about 55 bulk oxide glasses at room temperature, it gave a median 0.8 of the measured value, and 0.65 to 1.1 for eight in ten. About a quarter of those were measured as diffusivities, which we multiplied by our own heat capacities. For 19 oxide and nitride films the median was 0.8 too, but that range was 0.5 to 1.6, and it predicted the changes between one laboratory's films no better than assuming none. In–Zn and In–Ga–Zn oxides read 0.45 to 0.75, and no oxide of Hf or Zr could be checked. Other temperatures are nearly unchecked, and the cold values can be much lower still, as Si₃N₄'s was at 100 K.", "at_300_k_w_per_m_k": 0.92, "along_x_y_and_z_at_300_k_w_per_m_k": [0.945, 0.92, 0.894], "by_temperature_w_per_m_k": {"100 K": 0.426, "150 K": 0.609, "200 K": 0.747, "250 K": 0.847, "300 K": 0.92, "400 K": 1.01, "500 K": 1.06, "600 K": 1.09}}, "dielectric_response": {"method": "Perturbation theory in r²SCAN+rVV10 by our DFT code, on a shifted 2×2×2 mesh, with the ions' part from the harmonic modes at Γ. One soft mode can dominate that part in a cell.", "known_error": "These weren't themselves checked against measurements. In 356 oxide cells both constants were a median 2% above those of a method in VASP, whose static constant erred by about 25% against measured oxides. That one was 1.6 to 1.8 times too high for five of nine films with much La or Zr, and only 0.4 to 0.6 of the four highest measured constants, those of Nb₂O₅, SrTa₂O₆, LaLuO₃ and a bismuth borate.", "electronic_dielectric_constant": 4.12, "static_dielectric_constant": 19.4, "mean_born_charges_e": {"Al": 2.99, "Hf": 4.94, "O": -2.37, "Zr": 5.02}}, "run_times": ["r²SCAN+rVV10 relaxation, perturbation theory with a field and Allen–Feldman sums in our DFT code (100 atoms): 662 s on 16 vCPUs (AMD EPYC)."]}